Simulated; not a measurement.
{"formula": "Mg2OS", "space_group": "Pmmn", "property": "elastic stiffness", "method": {"name": "r²SCAN, from the stresses under strains of about 1% with the atoms relaxed, at 0 K", "program": "dft", "known_error": "In our tests of r²SCAN on semiconductors and insulators without moments, the bulk modulus was typically 6% from the measured one (167 crystals), and the shear modulus 4%, mostly too high (57)."}, "notes": ["The constants are the independent ones, in Voigt's notation, with x along a and y in the plane of a and b.", "The first three moduli are a polycrystal's, as Hill's means of Reuss's and Voigt's bounds, and they give the sound speeds and the Debye temperature. The hydrostatic bulk modulus is a single crystal's, in the limit of zero pressure. The minimum conductivity is Cahill's estimate of what vibrations alone would carry in the same solid fully disordered, at high temperature, and isn't the crystal's.", "An elastically stable crystal can still have unstable vibrations.", "The remaining notes are on the crystal's structure and ground state.", "The gap in r²SCAN is typically 20 to 30% too narrow, by our tests."], "structure": {"origin_choice": 2, "cell": {"a": 3.526, "b": 3.994, "c": 7.872}, "sites": [["Mg", "2a", 0.25, 0.25, 0.1596], ["Mg", "2b", 0.25, 0.75, 0.4419], ["O", "2a", 0.25, 0.25, 0.4185], ["S", "2a", 0.25, 0.25, 0.8363]], "relaxed_in": "r²SCAN", "starting_structure": "a calculated one from the Alexandria database"}, "values": {"bulk_modulus_GPa": 100, "shear_modulus_GPa": 63.9, "young_modulus_GPa": 158, "poisson_ratio": 0.24, "elastically_stable": true, "elastic_constants_GPa": {"C11": 160, "C12": 58.6, "C13": 48.4, "C22": 229, "C23": 67.1, "C33": 180, "C44": 84.4, "C55": 35.7, "C66": 85.1}, "density_g_per_cm3": 2.9, "hydrostatic_bulk_modulus_GPa": 98.7, "bulk_modulus_bounds_GPa": [98.7, 102], "shear_modulus_bounds_GPa": [60.5, 67.4], "universal_anisotropy_index": 0.6, "bulk_over_shear_modulus": 1.57, "young_moduli_along_x_y_z_GPa": [139, 193, 154], "linear_compressibilities_along_x_y_z_per_TPa": [4.38, 2.21, 3.55], "longitudinal_sound_speed_km_per_s": 8.0, "transverse_sound_speed_km_per_s": 4.7, "mean_sound_speed_km_per_s": 5.21, "debye_temperature_K": 646, "minimum_lattice_thermal_conductivity_W_per_m_K": 1.7}, "ground_state": {"method": "r²SCAN", "program": "dft", "energy_above_hull_meV_per_atom": 68, "magnetic_order": "none"}, "run_times": {"this_property": ["r²SCAN relaxation in a fixed cell for the elastic constants, 3 runs (8 atoms, 168 k-points): from 4 s (4 steps) to 6 s (3 steps) on 16 vCPUs (AMD EPYC), summing to 15 s.", "r²SCAN relaxation in a fixed cell for the elastic constants, 4 runs (8 atoms, 168 k-points): from 7 s (1 step) to 12 s (4 steps) on 4 vCPUs, summing to 38 s.", "Together these used 6.5 vCPU-minutes."]}}